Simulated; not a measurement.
{"formula": "BaFePoO6", "space_group": "C2", "property": "band gap", "method": {"name": "HSE06, without phonons or spin–orbit coupling, but for the values that name the coupling", "program": "dft", "known_error": "In our tests on 44 magnetic insulators of 3d metals, HSE06 missed the measured gap, mostly an edge of absorption, by 0.7 eV on average, and was usually too wide."}, "notes": ["The least direct gap is taken within one spin.", "That is with the moments along c, and is only an estimate, since a magnet's band edges may be other states in the two methods.", "Coordinates of k are in the reciprocal axes of the conventional cell.", "The remaining notes are on the crystal's structure and ground state.", "Nearly all the compounds of Po from which the hull is built are copies of like elements' compounds, so a missing competing phase is likelier than usual.", "r²SCAN+U can choose the wrong magnetic order, or give one to a crystal that really has none."], "caution": "The crystal's structure or ground state is in some doubt; see the notes after the results.", "structure": {"cell": {"a": 5.447, "b": 8.987, "c": 5.795, "beta": 92.07}, "sites": [["Ba", "2a", 0, 0, 0], ["Fe", "2b", 0, 0.6759, 0.5], ["Po", "2b", 0, 0.3359, 0.5], ["O", "4c", 0.1133, 0.5205, 0.6909], ["O", "4c", 0.1832, 0.8135, 0.6839], ["O", "4c", 0.1971, 0.2026, 0.7128]], "relaxed_in": "r²SCAN+U (U = 2.5 eV on Fe)", "starting_structure": "a guess, made by putting other elements into another crystal's structure, with its cell estimated from like compounds, by learned potentials and a fit to DFT's volumes"}, "values": {"band_gap_eV": 1.78, "gap_type": "between opposite spins", "valence_top_at": "Γ", "conduction_bottom_at": "Γ", "least_direct_gap_eV": 1.9, "least_direct_gap_at": "zone-boundary point k = (0, 1, 0.5)", "band_gap_with_spin_orbit_eV": 1.78, "sizes_of_the_largest_moments_within_atomic_spheres_μB": {"Fe": 3.33, "O": 0.12}}, "ground_state": {"method": "r²SCAN+U", "program": "dft", "energy_above_hull_meV_per_atom": 58, "band_gap_eV": 0.67, "band_gap_with_spin_orbit_eV": 0.67, "magnetic_order": "ferromagnetic", "kind_of_order_is_decided_in_this_method": false}, "notes_on_the_results": {"notes": ["The valence top is in the majority spin, and the conduction bottom in the other.", "Spin–orbit coupling doesn't change the gap in r²SCAN+U on this structure, and so is taken not to change HSE06's.", "The coupling changes the ground state's gap by at most a third, and on average narrows its direct gaps by under a third of the least one, so the bands are taken not to be inverted by it.", "The remaining notes are on the crystal's structure and ground state.", "The crystal's relaxation began in space group P312 with 9 atoms in the primitive cell, and didn't keep that symmetry.", "The magnetic order is undecided, since the lowest states are too close to rank with confidence."]}, "run_times": {"this_property": ["HSE06 single point with band energies (9 atoms, 48 k-points, bands at 3 k-points, spin-polarised): 83 s on 16 vCPUs (Intel Xeon)."]}}